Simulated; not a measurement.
{"formula": "Ti2V2Mo", "space_group": "C2/m", "property": "magnetic ground state among collinear orders", "method": {"name": "r²SCAN", "program": "dft", "known_error": "On metals of V to Ni other than oxides and halides in our tests, it told rightly whether a magnet has a net moment or is an antiferromagnet in 82 of 96, made strong magnets' net moments 14% too large on average, and gave moments to 13 of 22 that have no magnetic order. Its competing phases and elements may have used any of our builds. Put on one zero, their energies agreed within 0.13 meV per atom in nine of ten, but about one magnetic run in fifty ended in another state."}, "notes": ["The moments are spins alone, and a site's is that within a sphere whose radius is about 0.4 of its atom's shortest bond.", "Plain r²SCAN's moments in the antiferromagnetic metals that we tested were about right where the measured ones are large, but 1 to 2 μB too high where those are about 2 μB or less. Plain r²SCAN also gives moments, small or large, to many metals that have no magnetic order."], "caution": "Some of these results are doubtful; see the notes after them.", "values": {"magnetic_order": "antiferromagnetic", "kind_of_order_is_decided_in_this_method": false, "net_moment_μB_per_formula_unit": 0.0, "site_moments_μB": {"V": [0.69, -0.69], "Mo": [0.24, -0.24]}, "list_of_orders": [{"order": "the ground state's order (spins opposed in all of the Mo–V pairs at 2.57 Å, all of the V–V pairs at 2.57 Å and none at 3.55 Å)", "energy_meV_per_magnetic_atom": -3.3}, {"order": "spins opposed in all of the V–V pairs at 2.57 Å and all at 3.55 Å (0.5 μB on V and no moment on Mo)", "energy_meV_per_magnetic_atom": -1.1}, {"order": "spins opposed in none of the V–V pairs at 2.57 Å and all at 3.55 Å (0.3 μB on V and 0.1 μB on Mo)", "energy_meV_per_magnetic_atom": -0.7}, {"order": "no moments", "energy_meV_per_magnetic_atom": 0}]}, "structure": {"cell": {"a": 9.842, "b": 3.11, "c": 6.919, "beta": 133.86}, "sites": [["Ti", "4i", 0.4115, 0, 0.6055], ["V", "4i", 0.2275, 0, 0.83], ["Mo", "2a", 0, 0, 0]], "relaxed_in": "r²SCAN", "starting_structure": "a calculated one from the Alexandria database"}, "ground_state": {"method": "r²SCAN", "program": "dft", "energy_above_hull_meV_per_atom": 42}, "notes_on_the_results": {"notes": ["By their coarse meshes of k-points, the list's energies can be several meV off.", "The magnetic order is undecided, since the lowest states are too close to rank with confidence. The values are for one of them. Spins are opposed in all of the V–V pairs at 2.59 Å and in none at 3.11 Å. The spins form alternating (101) layers, 1.6 Å apart. DFT often gives a metal weak moments that the real one lacks, so this one's may not be real.", "This is the lowest state found from 12 collinear starts. The list's distances and energies, per V, are from rougher runs with fewer k-points, on the structure relaxed from parallel spins. With the two compared states relaxed and with the full k-points, this state lies 3.3 meV per V below the state without moments."]}}